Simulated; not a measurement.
{"formula": "KNa3Cu2P2", "space_group": "Pm", "property": "electric field gradients and quadrupole couplings", "method": {"name": "r²SCAN", "program": "dft", "known_error": "In our tests on 74 crystals, 83 quadrupole couplings of various elements lay typically 10% from the measured ones, and within 25% four times in five, though small ones can be far off."}, "notes": ["The gradients are for atoms at rest. Vzz is the tensor's principal value of largest size. A coupling is the size of eQVzz/h, for the isotope's tabulated quadrupole moment Q (Stone, IAEA, INDC(NDS)-0833, 2021). A site's number counts its element's sites in the structure's order."], "caution": "Some of these results are doubtful; see the notes after them.", "values": {"sites": {"K": {"Vzz_1e21_V_per_m2": -1.62, "asymmetry": 0.2, "isotope": "39K", "quadrupole_coupling_size_MHz": 2.36, "highest_NQR_line_MHz": 1.19}, "Na1": {"Vzz_1e21_V_per_m2": -0.4, "asymmetry": 0.91, "isotope": "23Na", "quadrupole_coupling_size_MHz": 1.01, "highest_NQR_line_MHz": 0.569}, "Na2": {"Vzz_1e21_V_per_m2": -0.45, "asymmetry": 0.21, "isotope": "23Na", "quadrupole_coupling_size_MHz": 1.14, "highest_NQR_line_MHz": 0.576}, "Na3": {"Vzz_1e21_V_per_m2": 0.47, "asymmetry": 0.96, "isotope": "23Na", "quadrupole_coupling_size_MHz": 1.18, "highest_NQR_line_MHz": 0.674}, "Cu": {"Vzz_1e21_V_per_m2": -9.89, "asymmetry": 0.19, "Vzz_axis": "towards a neighbouring P", "isotope": "63Cu", "quadrupole_coupling_size_MHz": 52.6, "highest_NQR_line_MHz": 26.5}, "P1": {"Vzz_1e21_V_per_m2": -2.39, "asymmetry": 0.13}, "P2": {"Vzz_1e21_V_per_m2": 1.57, "asymmetry": 0.87}}}, "structure": {"cell": {"a": 5.546, "b": 5.277, "c": 5.972, "beta": 103.94}, "sites": [["K", "1a", 0, 0, 0], ["Na", "1a", 0.3582, 0, 0.6699], ["Na", "1b", 0.0891, 0.5, 0.3703], ["Na", "1b", 0.7329, 0.5, 0.6896], ["Cu", "2c", 0.553, 0.2529, 0.1894], ["P", "1a", 0.7849, 0, 0.4536], ["P", "1b", 0.317, 0.5, 0.923]], "relaxed_in": "r²SCAN", "starting_structure": "a calculated one from the Open Quantum Materials Database"}, "ground_state": {"method": "r²SCAN", "program": "dft", "energy_above_hull_meV_per_atom": 27, "magnetic_order": "none"}, "notes_on_the_results": {"notes": ["By Löwdin's projections, Cu's d orbitals hold 9.79 electrons, and dxy + dx²−y² − (dxz + dyz)/2 − dz² is +0.14, with z along the axis of Vzz. These counts move charge from anions to cations, so they compare only between sites with like neighbours, and to about 0.03 electron. A positive imbalance makes Vzz more positive, but uneven p orbitals, which aren't counted, often outweigh it.", "Where the asymmetry is near 1, Vzz's sign and axis say little.", "The remaining notes are on the crystal's structure and ground state.", "At its size, the gap in r²SCAN is typically 20 to 40% too narrow, by our tests, and can be under half the real one."]}, "run_times": {"this_property": ["r²SCAN single point with electric field gradients (8 atoms, 240 k-points): 37 s on 4 vCPUs (Intel Xeon).", "r²SCAN single point (8 atoms, 240 k-points): 40 s on 4 vCPUs (Intel Xeon).", "Together these used 5.1 vCPU-minutes."]}}